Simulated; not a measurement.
{"series": "added N (1/4 for each (1×1) cell), on bare (100) faces of the class: group IV", "what_changes": "the material, and with it the slab's cell and thickness", "about": "These values are gathered from the members' own records, and the series may have further members that aren't given here. A pair of members is compared in the methods that have both. The methods disagree on it if two put it in opposite orders, each by more than any stated margin, and it's otherwise too close to tell if one is within that margin. Signs are counted likewise. A percentage is null where the mean size is within the margin. Agreement between methods doesn't show that they're right.", "quantities": [{"quantity": "the mean energy of 1/2 N₂(g) → N(surface), in eV", "methods_and_checks": ["r²SCAN+rVV10, on the lowest structures that a search on learned potentials and DFT's relaxations found. A mean or a change counts from the starting surface. RPBE, rev-vdW-DF2 and HSE06 are single points on the r²SCAN+rVV10 structures and lattice, and of those only rev-vdW-DF2 has dispersion. The cell keeps the untreated lattice, so a modified layer can be strained. Energies have no zero-point, thermal or spin–orbit terms, and none is a barrier. Against measurements, r²SCAN+rVV10 overbound atoms on metals by a mean 12% of their bonds (28% for halogens), where RPBE erred by 5%, and its shifts of levels were off by 38%. Both missed our marks. No binding energy was checked on a semiconductor."], "members": [{"member": "bare Ge(100), with buckled dimers (p(2×2)), at 1.6 per nm²", "note": "Back bonds broken in the cell: 3. Added atoms that lie beneath a neighbour: 1. Atoms other than H, N, O, S and halogens that lie over 1.2 Å from the starting places that they best match: 1 Ge (up to 1.2 Å).", "r²SCAN+rVV10": 0.2, "RPBE": 0.59, "rev-vdW-DF2": 0.23, "HSE06": 0.43}, {"member": "bare Si(100), with buckled dimers (p(2×2)), at 1.7 per nm²", "note": "Back bonds broken in the cell: 3. Added atoms that lie beneath a neighbour: 1. Atoms other than H, N, O, S and halogens that lie over 1.2 Å from the starting places that they best match: 1 Si (up to 1.3 Å).", "r²SCAN+rVV10": -1.27, "RPBE": -0.69, "rev-vdW-DF2": -1.16, "HSE06": -1.06}], "agreement": {"margin": 0.03, "all methods": {"on_each_member's_sign": {"agree": 2, "disagree": 0}, "on_each_pair's_order": {"agree": 1, "disagree": 0}}, "RPBE against r²SCAN+rVV10": {"on_each_member's_sign": {"agree": 2, "disagree": 0}, "on_each_pair's_order": {"agree": 1, "disagree": 0}, "mean_difference": 0.485, "mean_absolute_difference_as_percent_of_the_mean_size": 66.0, "mean_absolute_difference_in_changes_between_members_as_percent_of_their_mean_size": 12.9}, "rev-vdW-DF2 against r²SCAN+rVV10": {"on_each_member's_sign": {"agree": 2, "disagree": 0}, "on_each_pair's_order": {"agree": 1, "disagree": 0}, "mean_difference": 0.07, "mean_absolute_difference_as_percent_of_the_mean_size": 9.5, "mean_absolute_difference_in_changes_between_members_as_percent_of_their_mean_size": 5.4}, "HSE06 against r²SCAN+rVV10": {"on_each_member's_sign": {"agree": 2, "disagree": 0}, "on_each_pair's_order": {"agree": 1, "disagree": 0}, "mean_difference": 0.22, "mean_absolute_difference_as_percent_of_the_mean_size": 29.9, "mean_absolute_difference_in_changes_between_members_as_percent_of_their_mean_size": 1.4}}}, {"quantity": "the rise of the vacuum level over the slab's inside, in eV", "methods_and_checks": ["r²SCAN+rVV10, on the lowest structures that a search on learned potentials and DFT's relaxations found. A mean or a change counts from the starting surface. RPBE, rev-vdW-DF2 and HSE06 are single points on the r²SCAN+rVV10 structures and lattice, and of those only rev-vdW-DF2 has dispersion. The cell keeps the untreated lattice, so a modified layer can be strained. Energies have no zero-point, thermal or spin–orbit terms, and none is a barrier. Against measurements, r²SCAN+rVV10 overbound atoms on metals by a mean 12% of their bonds (28% for halogens), where RPBE erred by 5%, and its shifts of levels were off by 38%. Both missed our marks. No binding energy was checked on a semiconductor. A rebuilt layer's shift of levels depends on the structure that its search ended in, which all the methods share. In 76 such layers a second search moved it by a mean 22% (0.24 eV) in r²SCAN+rVV10, and by up to 2 eV, with a change of sign. It moved 78 plain overlayers' shifts by a mean 4%, and seven of those by 0.05 to 0.5 eV."], "members": [{"member": "bare Ge(100), with buckled dimers (p(2×2)), at 1.6 per nm²", "r²SCAN+rVV10": -0.04, "RPBE": -0.03, "rev-vdW-DF2": -0.01, "HSE06": -0.04}, {"member": "bare Si(100), with buckled dimers (p(2×2)), at 1.7 per nm²", "r²SCAN+rVV10": -0.1, "RPBE": -0.09, "rev-vdW-DF2": -0.07, "HSE06": -0.1}], "agreement": {"margin": 0.03, "all methods": {"on_each_member's_sign": {"agree": 1, "disagree": 0, "too_close_to_tell": 1}, "on_each_pair's_order": {"agree": 1, "disagree": 0}}, "RPBE against r²SCAN+rVV10": {"on_each_member's_sign": {"agree": 1, "disagree": 0, "too_close_to_tell": 1}, "on_each_pair's_order": {"agree": 1, "disagree": 0}, "mean_difference": 0.01, "mean_absolute_difference_as_percent_of_the_mean_size": 14.3, "mean_absolute_difference_in_changes_between_members_as_percent_of_their_mean_size": 0.0}, "rev-vdW-DF2 against r²SCAN+rVV10": {"on_each_member's_sign": {"agree": 1, "disagree": 0, "too_close_to_tell": 1}, "on_each_pair's_order": {"agree": 1, "disagree": 0}, "mean_difference": 0.03, "mean_absolute_difference_as_percent_of_the_mean_size": 42.9, "mean_absolute_difference_in_changes_between_members_as_percent_of_their_mean_size": 0.0}, "HSE06 against r²SCAN+rVV10": {"on_each_member's_sign": {"agree": 2, "disagree": 0}, "on_each_pair's_order": {"agree": 1, "disagree": 0}, "mean_difference": 0.0, "mean_absolute_difference_as_percent_of_the_mean_size": 0.0, "mean_absolute_difference_in_changes_between_members_as_percent_of_their_mean_size": 0.0}}}]}